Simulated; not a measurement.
{"formula": "PbZnO3", "space_group": "R3c", "property": "spontaneous polarisation and its reversal", "method": {"name": "r²SCAN, with a search for a non-polar structure from which the Berry phase could be followed, at 0 K", "program": "The DFT code, with our own scripts for that search", "known_error": "In our tests on eight crystals a second program repeated the reference's energy within about 4 meV per atom, but those references all had sound paths to their crystals, and lay less than 200 meV per atom above them."}, "notes": ["The reference was relaxed with its symmetry held, and is given with its own axes, origin and order of sites.", "The search went on to far references, which take a large shear, or a shift of over 1.2 Å for some atom or 0.56 Å as a root mean square.", "References were sought only in the crystal's primitive cell. An antipolar order that needs a larger cell wasn't tried, and could lie far lower, even below the crystal.", "The values leave out spin–orbit coupling.", "The remaining notes are on the crystal's structure and ground state.", "The gap of an oxide of Zn, Cd, In or tetravalent Sn in r²SCAN is often half the real one."], "values": {"spontaneous_polarisation_μC_per_cm2": null, "switching_barrier_upper_bound_meV_per_atom": null, "polar_well_depth_upper_bound_meV_per_atom": 42.8, "ideal_switching_field_upper_bound_MV_per_cm": null, "reference_energy_above_the_crystal_meV_per_atom": 42.8, "reference_structure": {"space_group": "R-3c", "cell": {"a": 5.489, "c": 14.701}, "sites": [["Pb", "6b", 0, 0, 0], ["Zn", "6a", 0, 0, 0.25], ["O", "18e", 0.3462, 0, 0.25]]}}, "structure": {"cell": {"a": 5.429, "c": 14.352}, "sites": [["Pb", "6a", 0, 0, 0], ["Zn", "6a", 0, 0, 0.218], ["O", "18b", 0.042, 0.3595, 0.2749]], "relaxed_in": "r²SCAN", "starting_structure": "a calculated one from the Materials Project"}, "ground_state": {"method": "r²SCAN", "program": "dft", "energy_above_hull_meV_per_atom": 12, "magnetic_order": "none"}, "notes_on_the_results": {"notes": ["No polarisation or barrier is given. The reference is a non-polar structure halfway to the reversed crystal, but it has no gap, or one under 0.15 eV, in r²SCAN (whose gaps are usually too narrow). Each atom is taken straight to a nearby place of its kind in the reversed copy, so routes on which a group turns far, and most on which layers slide, aren't tried.", "Another reference, in space group R-3c, lies 123 meV per atom above the crystal. It gives no polarisation, since it has no gap, or one under 0.15 eV, in r²SCAN (whose gaps are usually too narrow).", "A far one, in space group C2/c, lies 192 meV per atom above the crystal. It gives no polarisation, since it has no gap, or one under 0.15 eV, in r²SCAN (whose gaps are usually too narrow).", "A far one, in space group C2/c, lies 446 meV per atom above the crystal. It gives no polarisation, since it has no gap, or one under 0.15 eV, in r²SCAN (whose gaps are usually too narrow)."]}, "run_times": {"this_property": ["r²SCAN relaxation, 2 runs (10 atoms, 162 k-points): 9 s (6 steps) and 9 s (5 steps) on 4 vCPUs (Intel Xeon).", "r²SCAN relaxation, 7 runs (10 atoms): from 3 s (7×7×7 k-mesh, 2 steps) to 32 s (144 k-points, 12 steps) on 16 vCPUs, summing to 87 s.", "r²SCAN single point, 2 runs (10 atoms, 9×9×9 k-mesh): 9 to 10 s each on 4 vCPUs (AMD EPYC).", "r²SCAN single point (10 atoms, 720 k-points): 16 s on 16 vCPUs (Intel Xeon).", "r²SCAN single point with band energies, 2 runs (10 atoms, 7×7×7 k-mesh): 7 s (bands at 189 k-points) and 9 s (bands at 627 k-points) on 16 vCPUs.", "r²SCAN single point with band energies (10 atoms, 7×7×7 k-mesh, bands at 3 k-points): 6 s on 4 vCPUs (AMD EPYC).", "The learned potential PET-OMat, screening of polarisation-switching paths (10 atoms, 2 paths): 14 s on 4 vCPUs (AMD EPYC).", "Together these used 36 vCPU-minutes."]}}